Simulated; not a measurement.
{"formula": "BaMg2Ti2O7", "space_group": "Imm2", "property": "elastic stiffness", "method": {"name": "r²SCAN, from the stresses under small strains with the atoms relaxed, at 0 K", "program": "dft", "known_error": "In our tests of r²SCAN on semiconductors and insulators without moments, the bulk modulus was typically 6% from the measured one (167 crystals), and the shear modulus 4%, mostly too high (57)."}, "notes": ["The remaining notes are on the crystal's structure and ground state.", "The gap in r²SCAN is typically 20 to 30% too narrow, by our tests."], "caution": "Some of these results are doubtful; see the notes after them.", "values": {"bulk_modulus_GPa": null, "shear_modulus_GPa": null, "young_modulus_GPa": null, "poisson_ratio": null, "elastically_stable": null, "elastic_constants_GPa": null, "density_g_per_cm3": 4.75}, "structure": {"cell": {"a": 3.991, "b": 16.661, "c": 4.143}, "sites": [["Ba", "2a", 0, 0, 0], ["Mg", "4d", 0, 0.25, 0.4732], ["Ti", "4d", 0, 0.3839, 0.0185], ["O", "2b", 0, 0.5, 0.9703], ["O", "4d", 0, 0.1206, 0.473], ["O", "4d", 0, 0.2671, 0.9686], ["O", "4d", 0, 0.3793, 0.4537]], "relaxed_in": "r²SCAN", "starting_structure": "a calculated one from the Alexandria database"}, "ground_state": {"method": "r²SCAN", "program": "dft", "energy_above_hull_meV_per_atom": 28, "magnetic_order": "none"}, "notes_on_the_results": {"notes": ["Two cells with opposite strains lie on average 1.38 meV per atom lower than they would if their stress were linear in the strain, so the stresses give no reliable elastic constants. That happens where the structure is a shallow saddle at 0 K, so that a small strain of either sign tips its atoms off their places.", "A linear fit to the stresses all the same gives, in GPa, C₁₁ = 309, C₁₂ = 104, C₁₃ = 97.5, C₂₂ = 258, C₂₃ = 83.9, C₃₃ = 132, C₄₄ = 106, C₅₅ = 89.1, C₆₆ = 68.9 (atoms relaxed under strains of about 1%, x along a and y in the plane of a and b). Hill's mean of those gives a bulk modulus of 130 GPa and a shear modulus of 75.5 GPa. These numbers may be far off, and don't count as results."]}, "run_times": {"this_property": ["r²SCAN relaxation in a fixed cell for the elastic constants, 6 runs (12 atoms, 128 k-points): from 11 s (5 steps) to 24 s (7 steps) on 16 vCPUs (AMD EPYC), summing to 99 s.", "r²SCAN relaxation in a fixed cell for the elastic constants (12 atoms, 128 k-points, 2 steps): 9 s on 4 vCPUs (AMD EPYC).", "Together these used 27 vCPU-minutes."]}}